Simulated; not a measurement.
{"formula": "Hf3Ru", "space_group": "Immm", "property": "relaxed structure and formation energy", "method": {"name": "r²SCAN", "program": "dft", "known_error": "On alloys and other crystals with few anions or none in our tests, it missed measured formation enthalpies by 0.05 eV per atom and volumes by 1.5% on average. Its competing phases and elements may have used any of our builds. Put on one zero, their energies agreed within 0.13 meV per atom in nine of ten, but about one magnetic run in fifty ended in another state."}, "notes": ["A learned potential took the relaxation's first steps, and DFT finished it. No distortion of lower symmetry was looked for, except any that an order of spins or orbitals brings, so the crystal may be unstable against one.", "The values with spin–orbit coupling rest on a further run, with no atom moved. All the others leave it out.", "The hull is built from a list of measured and predicted phases of these elements, in the same method. Most of those were relaxed by a learned potential and then loosely by DFT, which in a few left the potential's cell as it was.", "In our tests the cohesive energies of 22 transition metals missed by 0.4 eV per atom on average, and a compound carries its elements' errors in proportion.", "The states at the Fermi level are averaged over about 0.1 eV.", "A label such as Hf1 counts that element's sites, in the structure's order.", "The formation energy is relative to hcp Hf and hcp Ru.", "Our list of phases has no other structure of this formula, so none was compared."], "values": {"formation_energy_eV_per_atom": -0.371, "energy_above_hull_meV_per_atom": 61, "cohesive_energy_eV_per_atom": 6.72, "band_gap_eV": 0.0, "states_at_fermi_level_per_eV_per_atom": 0.82, "unenhanced_sommerfeld_coefficient_mJ_per_K2_per_mol_of_atoms": 1.94, "density_g_per_cm3": 13.59, "volume_Å3_per_atom": 19.44, "magnetic_order": "none", "formation_energy_with_spin_orbit_eV_per_atom": -0.377, "band_gap_with_spin_orbit_eV": 0.0, "states_at_fermi_level_with_spin_orbit_per_eV_per_atom": 0.84, "dimensions_of_bonding": 3, "is_polar": false, "nearest_neighbours_Å": {"Hf–Ru": 2.72}, "neighbours": {"Hf1": "4 Ru at 2.92 Å and 10 Hf (4 at 3.19, 4 at 3.24 and 2 at 3.29 Å)", "Hf2": "2 Ru at 2.72 Å and 10 Hf at 2.98 to 3.29 Å", "Ru": "8 Hf (4 at 2.72 and 4 at 2.92 Å)"}, "shortest_distances_of_other_pairs_Å": {"Ru–Ru": 3.29}, "lowest_mixture_of_other_formulas": [{"formula": "HfRu", "space_group": "Pm-3m", "share_of_atoms": 0.5, "formation_energy_eV_per_atom": -0.864, "structure_is_from": "the Materials Project"}, {"formula": "Hf", "share_of_atoms": 0.5}], "energy_above_that_mixture_meV_per_atom": 61}, "structure": {"cell": {"a": 3.292, "b": 4.83, "c": 9.783}, "sites": [["Hf", "2a", 0, 0, 0], ["Hf", "4j", 0.5, 0, 0.2792], ["Ru", "2c", 0.5, 0.5, 0]], "relaxed_in": "r²SCAN", "before_relaxation": {"source": "a calculated one from the Alexandria database", "space_group": "Immm", "cell": {"a": 3.289, "b": 4.859, "c": 9.799}, "sites": [["Hf", "2a", 0, 0, 0], ["Hf", "4j", 0.5, 0, 0.2778], ["Ru", "2c", 0.5, 0.5, 0]]}}, "notes_on_the_results": {"notes": ["No lower state came from starting with parallel or opposed spins."]}, "run_times": {"relaxation_and_ground_state": ["The learned potential PET-MAD, first guess at the structure, which DFT may not use (4 atoms): 10 s on 4 vCPUs (AMD EPYC).", "r²SCAN single point, 10 runs: from 7 s (4 atoms, 432 k-points, light settings) to 26 s (8 atoms, 216 k-points, spin-polarised, light settings) on 4 vCPUs (AMD EPYC), summing to 2.4 min.", "r²SCAN single point (8 atoms, 240 k-points, spin-polarised, light settings): 10 s on 16 vCPUs (AMD EPYC).", "r²SCAN relaxation (4 atoms, 480 k-points, 5 steps): 17 s on 4 vCPUs (AMD EPYC).", "r²SCAN relaxation (4 atoms, 2,880 k-points, 5 steps): 16 s on 16 vCPUs (AMD EPYC).", "r²SCAN single point with band energies (4 atoms, 540 k-points, bands at 408 k-points): 16 s on 4 vCPUs (AMD EPYC).", "r²SCAN single point with density of states (4 atoms, 2,000 k-points): 23 s on 4 vCPUs (AMD EPYC).", "r²SCAN+SOC single point with density of states (4 atoms, 2,000 k-points): 24 s on 16 vCPUs (AMD EPYC).", "Together these used 27 vCPU-minutes."]}}